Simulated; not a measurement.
{"formula": "NiMnF6", "space_group": "R-3", "property": "band gap", "method": {"name": "HSE06, without phonons or spin–orbit coupling", "program": "dft", "known_error": "In our tests on 44 magnetic insulators of 3d metals, HSE06 missed the measured gap, mostly an edge of absorption, by 0.7 eV on average, and was usually too wide."}, "notes": ["The least direct gap is taken within one spin.", "Excitations within a partly filled d shell can absorb light far below this gap.", "Coordinates of k are in the reciprocal axes of the conventional cell.", "The remaining notes are on the crystal's structure and ground state.", "r²SCAN+U can choose the wrong magnetic order, or give one to a crystal that really has none."], "values": {"band_gap_eV": 3.68, "gap_type": "between opposite spins", "valence_top_at": "zone-boundary point k = (0, 0.5, 1)", "conduction_bottom_at": "zone-boundary point k = (0, 0.5, 1)", "least_direct_gap_eV": 4.3, "least_direct_gap_at": "zone-boundary point k = (0, 0.5, 1)", "sizes_of_the_largest_moments_within_atomic_spheres_μB": {"Mn": 2.58, "Ni": 1.76}}, "structure": {"cell": {"a": 4.905, "c": 13.206}, "sites": [["Ni", "3a", 0, 0, 0], ["Mn", "3b", 0, 0, 0.5], ["F", "18f", 0.0185, 0.3796, 0.2462]], "relaxed_in": "r²SCAN+U (U = 2.4 eV on Ni and 1.7 eV on Mn)", "starting_structure": "a calculated one from the Materials Cloud three-dimensional crystals database, as copied in the data set Massive Atomic Diversity"}, "ground_state": {"method": "r²SCAN+U", "program": "dft", "energy_above_hull_meV_per_atom": 0, "band_gap_eV": 2.71, "magnetic_order": "ferromagnetic"}, "notes_on_the_results": {"notes": ["The valence top is in the minority spin, and the conduction bottom in the other."]}, "run_times": {"this_property": ["HSE06 single point with band energies (8 atoms, 98 k-points, bands at 3 k-points, spin-polarised): 50 s on 16 vCPUs (Intel Xeon)."]}}